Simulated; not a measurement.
{"formula": "AuGe2Se2", "space_group": "C2/m", "property": "Bader charges", "method": {"name": "r²SCAN+rVV10, with Bader's analysis of the density", "program": "our DFT code", "known_error": "In our tests on over 100 crystals, our DFT code's and VASP's mean charges of an element differed by 0.01 e in the median, and by about 0.3 e at most, in perchlorates, where our DFT code's match a calculation with all the electrons."}, "notes": ["Sites are numbered by element in the order of the structure's list, and are given only where an element's atoms differ by 0.05 e or more.", "A Bader charge is not an oxidation state: in a salt it's usually smaller, and in an alloy it also counts how the atoms share the space.", "Our own script averages the atoms' charges, and gives any maximum of the density on a bond between two like atoms of a non-metal or metalloid to those atoms.", "Electrons between the atoms, as in an electride, count as an atom's unless the density has a maximum there.", "The values leave out spin–orbit coupling."], "values": {"mean_charges_e": {"Au": -0.36, "Ge": 0.71, "Se": -0.53}, "charges_of_unlike_sites_e": {"Ge1": 0.8, "Ge2": 0.62}, "mean_basin_volumes_Å3": {"Au": 23.1, "Ge": 16.2, "Se": 29.3}}, "structure": {"cell": {"a": 21.291, "b": 3.58, "c": 6.125, "beta": 102.22}, "sites": [["Au", "4i", 0.2292, 0, 0.3091], ["Ge", "4i", 0.1236, 0, 0.4272], ["Ge", "4i", 0.3097, 0, 0.0489], ["Se", "4i", 0.108, 0, 0.8153], ["Se", "4i", 0.4467, 0, 0.7243]], "relaxed_in": "r²SCAN+rVV10", "starting_structure": "a calculated one from the Alexandria database"}, "ground_state": {"method": "r²SCAN+rVV10", "program": "our DFT code", "energy_above_hull_meV_per_atom": 65, "magnetic_order": "none"}, "run_times": {"this_property": ["Our DFT code, r²SCAN+rVV10 single point with Bader charges (10 atoms, 405 k-points): 22 s on 16 vCPUs (AMD EPYC)."]}}